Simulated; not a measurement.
{"formula": "Ni2SiO4", "space_group": "Fd-3m", "property": "the elastic constants, and the bulk, shear and Young's moduli", "method": {"name": "small strains, starting from the crystal as relaxed in r²SCAN+D4", "program": "our DFT code", "run_in": "r²SCAN+D4", "as_run": ["Our DFT code strained the relaxed crystal, in r²SCAN+D4."], "in_general": "The cell is strained slightly along each independent direction, its atoms are relaxed, and the elastic constants are read from the stresses, in the ground state's own method and magnetic order. The moduli are Hill's means for a dense polycrystal at 0 K. They say how a perfect crystal gives at first, and nothing of when it yields or breaks. Our DFT code, VASP or ABINIT gives the forces and stresses, and our own scripts fit the constants to them. Outside our DFT code they also relax the atoms, and they correct VASP's stress for its cutoff."}, "notes": ["Our DFT code strained the relaxed crystal, in r²SCAN+D4."], "values": {"bulk_modulus_in_GPa": 237, "shear_modulus_in_GPa": 110, "Young's_modulus_in_GPa": 286}, "structure": {"origin_choice": 2, "cell": {"a": 8.026}, "sites": [["Ni", "16c", 0, 0, 0], ["Si", "8b", 0.375, 0.375, 0.375], ["O", "32e", 0.2561, 0.2561, 0.2561]], "relaxed_in": "r²SCAN+D4", "starting_structure": "a measured one from the Crystallography Open Database"}, "notes_on_the_results": {"notes": ["Elastic constants in GPa (atoms relaxed under strains of about 1%, averaged over magnetic domains): C₁₁ = 391, C₁₂ = 160, C₄₄ = 107.", "A polycrystal, by Hill's mean: bulk modulus 237 GPa, shear modulus 110 GPa, Young's modulus 286 GPa, Poisson's ratio 0.30.", "A scan of these strained cells with the program dftd4 found no sharp step in D4."]}, "run_times": {"this_calculation": ["Our DFT code, r²SCAN+D4 relaxation in a fixed cell for the elastic constants, 5 runs (28 atoms, 72 k-points, spin-polarised): from 20 s (2 steps) to 63 s (5 steps) on 16 vCPUs, summing to 3.6 min.", "dftd4, D4 dispersion coefficients under strain (28 atoms): 2 s on 4 vCPUs (AMD EPYC).", "Together these used 58 vCPU-minutes."]}}